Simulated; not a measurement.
{"formula": "Na2SrThBr8", "space_group": "P2/m", "property": "orbital make-up of the electronic states", "method": {"name": "r²SCAN+rVV10, with Löwdin's projections of the states", "program": "our DFT code", "known_error": "In our tests on 61 crystals, our DFT code and VASP agreed within 0.05 eV on a centre and 1 point on a share nine times in ten, but another choice of orbitals often changes a share by 10 to 60% of itself, and typically moves a centre by 0.1 eV, or by 0.3 for an early metal's d and 0.7 for a metal's p."}, "notes": ["Our DFT code projects the states on free atoms' orbitals, made orthogonal by Löwdin's method, and our own script averages over energy, so counts and shares are approximate.", "A shell's centre is the mean energy of the middle 80% of its filled states, over all its element's atoms, and its marks are the means around their 10% and 90% points. Its count includes its share of the bonds, so a formally empty shell has one too.", "Energies are from the valence-band top, and states are counted down to −12 eV, or −17 for Th 6d and Br 4p. A shell may have gaps between its marks, so its centre is a mean and needn't be a level. Weight in a distant band can pull a mark far out, and the centre too.", "The shares of the highest filled and the lowest empty state are means over any states that are degenerate with them. Those within 0.3 eV can differ, since a flatter band nearby can outweigh that state.", "In reality the 5f states of Th are much changed by spin–orbit coupling and by correlation, which are left out, so their figures are only a rough guide.", "The rest of the states lies in shells that aren't named, such as most elements' outer s, or in no orbital, as between the atoms. Most metals' empty p shells aren't projected on, so their neighbours' counts and shares take in part of that weight.", "The empty d shell of Sr is projected on for the shares, and not for the counts.", "The d shells of Sr and Th are wide enough to take in part of the neighbours' states, so their weight in the filled states can be too high.", "The f shell of Th is empty in the free atom, so its count is mixed in from other states, and its weight in the filled states depends much on the projection.", "r²SCAN puts the empty f levels of Th too low, so their share of the lowest empty states can be too high.", "These states are calculated without spin–orbit coupling, which would split Br 4p, Th 5f and Th 6d.", "The remaining notes are on the crystal's structure and ground state.", "The gap of a halide in r²SCAN+rVV10 is typically 25 to 35% too narrow, by our tests.", "With spin–orbit coupling a gap in r²SCAN+rVV10 is usually too narrow, so it needn't be nearer the real one than the gap without."], "values": {"filled_shells": {"Th 6d": {"electrons_per_atom": 2.1, "centre_eV": null, "lower_mark_eV": null, "upper_mark_eV": -1.8}, "Th 5f": {"electrons_per_atom": 0.6, "centre_eV": -1.59, "lower_mark_eV": -2.1, "upper_mark_eV": -1.0}, "Br 4p": {"electrons_per_atom": 5.5, "centre_eV": -1.58, "lower_mark_eV": -2.8, "upper_mark_eV": -0.4}}, "shares_within_0.3_eV_of_the_valence_band_top_percent": {"Br 4p": 97, "Sr 4d": 2, "the rest": 1}, "shares_within_0.3_eV_of_the_conduction_band_bottom_percent": {"Th 5f": 92, "Br 4p": 3, "Th 6d": 2, "Sr 4d": 2, "the rest": 2}, "shares_of_the_highest_filled_state_percent": {"Br 4p": 99, "the rest": 1}, "shares_of_the_lowest_empty_state_percent": {"Th 5f": 98, "Sr 4d": 1, "the rest": 1}}, "structure": {"cell": {"a": 6.624, "b": 8.941, "c": 6.95, "beta": 91.86}, "sites": [["Na", "2i", 0, 0.2374, 0], ["Sr", "1g", 0.5, 0, 0.5], ["Th", "1h", 0.5, 0.5, 0.5], ["Br", "2m", 0.2381, 0, 0.1543], ["Br", "2n", 0.2455, 0.5, 0.1643], ["Br", "4o", 0.2568, 0.269, 0.6551]], "relaxed_in": "r²SCAN+rVV10", "starting_structure": "a calculated one from the Alexandria database"}, "ground_state": {"method": "r²SCAN+rVV10", "program": "our DFT code", "energy_above_hull_meV_per_atom": 67, "magnetic_order": "none"}, "notes_on_the_results": {"notes": ["Part of Th 6d lies far down, among the s bands, which pull its lower mark down to −14.1 eV, and can pull its centre too, which comes out at −3.87 eV, so neither is given as a value."]}, "run_times": {"this_property": ["Our DFT code, r²SCAN+rVV10 single point with density of states, 2 runs (12 atoms, 48 k-points, 504-point k-mesh for the density of states): 50 to 54 s each on 16 vCPUs (Intel Xeon).", "Of these, the runs added for the analysis of the shells (methods run: r²SCAN+rVV10) used 13 vCPU-minutes.", "Of these, the runs added for the analysis of the band edges (methods run: r²SCAN+rVV10) used 14 vCPU-minutes.", "A calculation may also rest on runs that weren't added for it."]}}